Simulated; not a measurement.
{"formula": "Co2O3", "space_group": "Pbca", "property": "lattice thermal conductivity", "of": {"temperature_K": 600}, "method": {"name": "the phonons' Boltzmann equation with three-phonon, four-phonon and isotope scattering, and wave-like tunnelling between branches, on forces from r²SCAN+U", "program": "The DFT code, phono3py 4.13 and FourPhonon 1.3, with our own scripts for the force constants", "known_error": "In our test of r²SCAN near 300 K on 44 crystals that are bonded in three dimensions, it lay typically 13% above single crystals' measured values and 50% above polycrystals', and one in ten was off by a factor of 2."}, "notes": ["The conductivity is a mean over directions, for the perfect lattice as it is at 0 K, whether or not that survives to this temperature.", "The force constants were fitted to the forces in 36 randomly displaced supercells, with Born charges found by perturbation theory with r²SCAN+U.", "The strongest bonds set the cubic forces' share, which says little of a loosely held atom.", "The carriers' medians are weighted by the heat that each mode carries, and that of the free path needn't be the product of the other two. These medians follow whichever modes still carry the heat, so more scattering can raise them.", "Branches are counted from the lowest at each wavevector.", "The phonons' mesh has 105 wavevectors, and a listed mode's share of the heat is that of all its equivalent wavevectors together. The modes nearest Γ also stand for the longer waves that the mesh misses, so their shares, and those of the lowest frequencies, depend on the mesh.", "Tunnelling between branches is in the conductivity, and is left out of the shares of the heat and of the medians.", "An element's sites are numbered in the order in which the structure lists them.", "Wavevectors q are in the reciprocal axes of the conventional cell.", "The remaining notes are on the crystal's structure and ground state.", "In a compound of low-spin Fe, Co or Ni without moments, the gap in r²SCAN+U can be too wide as well as too narrow."], "caution": "The crystal's structure or ground state is in some doubt; see the notes after the results.", "values": {"conductivity_W_per_m_K": 24, "conductivity_by_axis_W_per_m_K": {"a": 28, "b": 25, "c": 20}, "isotopically_pure_conductivity_W_per_m_K": 24, "conductivity_in_100_nm_grains_W_per_m_K": 15, "conductivity_by_axis_within_one_100_nm_grain_W_per_m_K": {"a": 17, "b": 17, "c": 12}, "frequency_below_which_heat_is_carried_in_100_nm_grains_cm-1": {"50%": 165, "90%": 296}, "percent_of_heat_by_the_lowest_three_branches_in_100_nm_grains": 41, "lattice_thermal_diffusivity_mm2_per_s": 5.5, "isochoric_heat_capacity_MJ_per_m3_K": 4.39, "heat_carriers": {"median_free_path_nm": 45, "median_speed_km_per_s": 4.9, "median_lifetime_ps": 8.0, "percent_of_heat_capacity_that_carries_half_the_heat": 1.1}, "frequency_below_which_heat_is_carried_cm-1": {"50%": 135, "90%": 248}, "percent_of_heat_by_frequency_cm-1": {"0 to 50": 8, "50 to 100": 25, "100 to 150": 23, "150 to 200": 23, "200 to 250": 12, "250 to 300": 3, "300 to 350": 3, "over 350": 3}, "percent_of_heat_by_branch": {"1": 23, "2": 16, "3": 13, "4": 5, "5": 13, "6": 3, "7 to 120": 26}, "modes_that_carry_the_most_heat": [{"branch": 5, "at": "q = (1/7, 0, 1/3)", "equivalent_wavevectors": 4, "frequency_cm-1": 109, "speed_km_per_s": 8.3, "lifetime_ps": 20, "percent_of_heat": 4.1}, {"branch": 3, "at": "q = (1/7, 0, 0)", "equivalent_wavevectors": 2, "frequency_cm-1": 87, "speed_km_per_s": 8.6, "lifetime_ps": 27, "percent_of_heat": 3.5}, {"branch": 1, "at": "q = (1/7, 1/5, 1/3)", "equivalent_wavevectors": 8, "frequency_cm-1": 91, "speed_km_per_s": 5.0, "lifetime_ps": 20, "percent_of_heat": 3.1}, {"branch": 2, "at": "q = (0, 0, 1/3)", "equivalent_wavevectors": 2, "frequency_cm-1": 41, "speed_km_per_s": 5.0, "lifetime_ps": 85, "percent_of_heat": 3.0}, {"branch": 5, "at": "q = (0, 1/5, 1/3)", "equivalent_wavevectors": 4, "frequency_cm-1": 130, "speed_km_per_s": 8.0, "lifetime_ps": 11, "percent_of_heat": 2.7}, {"branch": 1, "at": "q = (1/7, 0, 0)", "equivalent_wavevectors": 2, "frequency_cm-1": 50, "speed_km_per_s": 4.9, "lifetime_ps": 61, "percent_of_heat": 2.6}, {"branch": 1, "at": "q = (0, 0, 1/3)", "equivalent_wavevectors": 2, "frequency_cm-1": 39, "speed_km_per_s": 4.8, "lifetime_ps": 83, "percent_of_heat": 2.6}, {"branch": 2, "at": "q = (1/7, 1/5, 0)", "equivalent_wavevectors": 4, "frequency_cm-1": 82, "speed_km_per_s": 5.0, "lifetime_ps": 23, "percent_of_heat": 2.2}], "heat_capacity_weighted_anharmonic_linewidth_percent_of_frequency": 0.71, "cubic_forces_at_classical_thermal_displacements_percent_of_harmonic": 15, "four_phonon_percent_of_heat_carrying_phonons_scattering": 2, "tunnelling_percent_of_conductivity": 5}, "structure": {"cell": {"a": 4.789, "b": 5.056, "c": 13.791}, "sites": [["Co", "8c", 0.0008, 0.1762, 0.0763], ["Co", "8c", 0.0004, 0.2462, 0.8235], ["O", "8c", 0.1425, 0.1139, 0.2027], ["O", "8c", 0.1509, 0.6617, 0.5513], ["O", "8c", 0.1966, 0.5331, 0.8764]], "relaxed_in": "r²SCAN+U (U = 2.3 eV on Co)", "starting_structure": "a guess, made by putting other elements into another crystal's structure, and relaxing or resizing it with learned potentials"}, "ground_state": {"method": "r²SCAN+U", "program": "dft", "energy_above_hull_meV_per_atom": 66, "magnetic_order": "none"}, "notes_on_the_results": {"notes": ["The conductivity would be 2% higher without four-phonon scattering, and unchanged in the relaxation-time approximation.", "Our own correction for the longest sound waves, which phono3py's mesh samples poorly, gives 14% of the conductivity.", "The grains' walls are taken to scatter every phonon. The conductivity in grains includes 1.1 W/(m K) of tunnelling, which was calculated again with the walls' scattering added to the modes' widths. The values by axis within one grain include tunnelling.", "Tunnelling isn't calculated again for the mean values without four-phonon scattering and with one isotope of each element, but is held at 1.1 W/(m K).", "By the fitted force constants, the lowest optical mode at Γ is 112 cm⁻¹, moving the atoms mostly along b, with 72% of its kinetic energy on Co (48% on Co1 and 24% on Co2) and 28% on O (14% on O2 and 11% on O3); and the lowest mode of the waves that double the cell, at q = (0, 0, 1/2), is 58 cm⁻¹, moving the atoms mostly along b, with 71% of its kinetic energy on Co (36% on Co2 and 35% on Co1) and 29% on O. A mode can be low because its atoms are heavy, so these shares needn't show which atom is held most loosely.", "A separate calculation of its harmonic spectrum, by frozen waves, found no imaginary mode at its own wavevectors.", "The remaining notes are on the crystal's structure and ground state.", "Another structure of this formula, one built by analogy with a form of Fe₂O₃, in space group R-3c, lies 22 meV per atom below the crystal."]}, "run_times": {"this_property": ["Drawing of randomly displaced supercells: 4 s on 4 vCPUs (Intel Xeon).", "r²SCAN+U single point, 40 runs: from 10 s (120 atoms, 4 k-points) to 3.3 min (200 atoms, 2×2×2 k-mesh) on 16 vCPUs, summing to 33 min.", "r²SCAN+U DFPT permittivity and Born charges with their ground state (40 atoms, 50 k-points, further k-points of its own for the field's response): 81 s on 16 vCPUs (Intel Xeon).", "phono3py and FourPhonon, phonon Boltzmann transport with three-phonon scattering and randomly sampled four-phonon processes, after a fit of force constants to given forces (40 atoms, 105 three-phonon q-points): 7.9 min on 16 vCPUs (Intel Xeon).", "Together these used 11 vCPU-hours."]}}